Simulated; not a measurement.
{"formula": "MgSn(BO3)2", "space_group": "R-3", "property": "surface energy and band edges", "of": {"face": "(0 1 -1 2)", "termination": "half a plane of O, with half a plane of B2O2 at 1.06 Å, half a plane of O at 2.09 Å and MgSn at 2.83 Å beneath it as cut"}, "method": {"name": "r²SCAN on a slab, with HSE06 for the band edges that are marked so", "program": "dft", "known_error": "In our tests on ten faces, ionisation energies were on average 0.4 eV off in HSE06 and 0.8 in r²SCAN, and up to 1.1 and 1.7 too low (MgO), and seven faces' affinities 0.3 and 0.4 eV off on average, and up to 0.9 and 1.2; the surface energy is untested."}, "notes": ["The band edges are the crystal's own, and leave out the face's states in the gap.", "The cut isn't flat, but goes round some atoms.", "The cut breaks 14.9 Mg–O (2.11 Å) and 7.5 Sn–O (2.07 Å) bonds per nm², for the two new faces together.", "The slab is bare and stoichiometric. A learned potential (PET-OMat) chose its cut and starting positions, from which r²SCAN relaxed it, with its middle held. A reconstruction may have been missed.", "The values leave out spin–orbit coupling.", "The remaining notes are on the crystal's structure and ground state.", "The gap in r²SCAN is typically 20 to 30% too narrow, by our tests."], "caution": "Some of these results are doubtful; see the notes after them.", "structure": {"cell": {"a": 4.715, "c": 14.937}, "sites": [["Mg", "3a", 0, 0, 0], ["Sn", "3b", 0, 0, 0.5], ["B", "6c", 0, 0, 0.248], ["O", "18f", 0.0024, 0.2932, 0.2485]], "relaxed_in": "r²SCAN", "starting_structure": "a calculated one from the Materials Project", "slab": {"atoms": 50, "thickness_A": 17.9, "surface_cell": {"a": 4.72, "b": 5.67, "gamma": 90.0}}}, "values": {"surface_energy_J_per_m2": 1.11, "ionisation_energy_eV": 8.6, "electron_affinity_eV": 3.92, "ionisation_energy_hse06_eV": 9.47, "electron_affinity_hse06_eV": 3.63, "gap_at_face_eV": 4.15, "filled_surface_states_above_valence_top_eV": 0.52, "tensile_surface_stress_averaged_over_directions_N_per_m": 0.8, "outer_atoms_move_out_from_slab_middle_A": {"O": -1.82}}, "ground_state": {"method": "r²SCAN", "program": "dft", "energy_above_hull_meV_per_atom": 0, "magnetic_order": "none"}, "notes_on_the_results": {"notes": ["Relaxing moves O atoms by up to 2.1 Å, so the values are of a face that has rearranged, and may no longer end as it was cut.", "Another cut of this face gives 1.11 J/m²."]}, "run_times": {"this_property": ["The learned potential PET-OMat, first guess at the structure, which DFT may not use (10 atoms): 16 s on 4 vCPUs (AMD EPYC).", "The learned potential PET-OMat, screening and relaxations of candidate slabs, 3 runs (at most 128 atoms): from 58 s (1 face) to 6.8 min (13 faces) on 16 vCPUs (Intel Xeon), summing to 9.0 min.", "r²SCAN relaxation in a fixed cell (40 atoms, 12 k-points, cell with vacuum, 5 steps): 4 s on one H100 GPU.", "r²SCAN relaxation in a fixed cell (30 atoms, 12 k-points, cell with vacuum, 5 steps): 11 s on 16 vCPUs (AMD EPYC).", "r²SCAN single point, 4 runs: from 12 s (10 atoms, 140 k-points) to 52 s (30 atoms, 20 k-points, cell with vacuum) on 4 vCPUs, summing to 1.9 min.", "r²SCAN relaxation in a fixed cell, 6 runs (cell with vacuum): from 14 s (30 atoms, 12 k-points, 6 steps) to 30 s (100 atoms, 8 k-points, 4 steps) on 16 vCPUs (AMD EPYC), summing to 2.2 min.", "r²SCAN single point, 7 runs (cell with vacuum): from 9 s (60 atoms, 6 k-points) to 38 s (100 atoms, 15 k-points) on 16 vCPUs (AMD EPYC), summing to 2.1 min.", "r²SCAN single point, 4 runs: from 15 s (20 atoms, 75 k-points) to 19 s (40 atoms, 6 k-points, cell with vacuum) on 4 vCPUs (AMD EPYC), summing to 66 s.", "r²SCAN single point with band energies, 4 runs (cell with vacuum): from 36 s (60 atoms, 15 k-points, bands at 29 k-points) to 61 s (100 atoms, 15 k-points, bands at 29 k-points) on 16 vCPUs (AMD EPYC), summing to 2.9 min.", "r²SCAN single point with band energies, 2 runs (10 atoms, bands at 1 k-point): 6 s (4×4×4 k-mesh) and 6 s (81 k-points) on 4 vCPUs (AMD EPYC).", "HSE06 single point with band energies (10 atoms, 4×4×4 k-mesh, bands at 1 k-point): 7 s on 16 vCPUs (AMD EPYC).", "HSE06 single point, 4 runs (cell with vacuum): from 24 s (30 atoms, 9 k-points) to 43 s (60 atoms, 6 k-points) on 16 vCPUs (AMD EPYC), summing to 2.0 min.", "Together these used 5.2 vCPU-hours and 4 s of an H100.", "These runs were for 4 cuts of its faces together."]}}